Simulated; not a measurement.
{"formula": "RbSnBr2Cl", "space_group": "I4/mcm", "property": "electric field gradients and quadrupole couplings", "method": {"name": "r²SCAN+rVV10", "program": "dft", "known_error": "In our tests on 74 crystals, 83 quadrupole couplings of various elements lay typically 10% from the measured ones, and within 25% four times in five, though small ones can be far off."}, "notes": ["The gradients are for atoms at rest. Vzz is the tensor's principal value of largest size. A coupling is the size of eQVzz/h, for the isotope's tabulated quadrupole moment Q (Stone, IAEA, INDC(NDS)-0833, 2021).", "Spin–orbit coupling is left out, which can move the gradients at and beside Sn. In our tests it moved some heavy elements' by next to nothing, and Bi's in Bi₂Se₃ by over half.", "The remaining notes are on the crystal's structure and ground state.", "The gap of a halide in r²SCAN+rVV10 is typically 25 to 35% too narrow, by our tests.", "With spin–orbit coupling a gap in r²SCAN+rVV10 is usually too narrow, so it needn't be nearer the real one than the gap without."], "structure": {"cell": {"a": 8, "c": 11.123}, "sites": [["Rb", "4b", 0, 0.5, 0.25], ["Sn", "4c", 0, 0, 0], ["Br", "8h", 0.1866, 0.6866, 0], ["Cl", "4a", 0, 0, 0.25]], "relaxed_in": "r²SCAN+rVV10", "starting_structure": "a calculated one, made by putting other elements into a structure from the Materials Project or the Crystallography Open Database and relaxing it with the learned potential PET-OMat"}, "values": {"sites": {"Rb": {"Vzz_1e21_V_per_m2": -3.08, "asymmetry": 0.0, "isotope": "87Rb", "quadrupole_coupling_size_MHz": 9.93, "highest_NQR_line_MHz": 4.96}, "Sn": {"Vzz_1e21_V_per_m2": 1.22, "asymmetry": 0.0}, "Br": {"Vzz_1e21_V_per_m2": 20.5, "asymmetry": 0.01, "isotope": "79Br", "quadrupole_coupling_size_MHz": 153, "highest_NQR_line_MHz": 76.4}, "Cl": {"Vzz_1e21_V_per_m2": 10.2, "asymmetry": 0.0, "Vzz_axis": "along c (towards a neighbouring Sn)", "isotope": "35Cl", "quadrupole_coupling_size_MHz": 20.1, "highest_NQR_line_MHz": 10.1}}}, "ground_state": {"method": "r²SCAN+rVV10", "program": "dft", "energy_above_hull_meV_per_atom": 57, "magnetic_order": "none"}, "notes_on_the_results": {"notes": ["By Löwdin's projections, Cl's p orbital along the axis of Vzz holds 1.68 electrons, and the two across it 1.94 each on average. These counts move charge from anions to cations, so they compare only between sites with like neighbours, and to about 0.03 electron. In our tests such counts followed large changes of a gradient, but not always those of about 10%."]}, "run_times": {"this_property": ["r²SCAN+rVV10 single point with electric field gradients (10 atoms, 5×5×5 k-mesh): 23 s on 4 vCPUs (Intel Xeon).", "r²SCAN+rVV10 single point (10 atoms, 5×5×5 k-mesh): 30 s on 4 vCPUs (Intel Xeon).", "Together these used 3.5 vCPU-minutes."]}}